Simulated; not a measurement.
{"material": "amorphous Zr₆₂Ni₂₁Ta₁₇", "family": "amorphous metals", "design": {"base": "Zr", "second": "Ta", "second_percent": 17, "third": "Ni", "third_percent": 21, "fourth": null, "fourth_percent": 0}, "nominal_atomic_percent": {"Ni": 21.0, "Ta": 17.0, "Zr": 62.0}, "method": "One cell of this glass, which learned potentials quenched from the melt and DFT then relaxed. One cell's values scatter about the glass's. So fast a quench leaves more disorder than a real glass has, and the composition may really crystallise or unmix. VASP then calculated the cells in r²SCAN at one k-point, without spin. A cell counts as relaxed if no force is over 0.15 eV/Å. For the moduli, our DFT code relaxed the atoms of this cell further, to a tolerance of 0.01 eV/Å, in r²SCAN at one k-point, at VASP's volume and with spin treated as in VASP. No atom moved by more than 0.05 Å. Our DFT code then relaxed the atoms again under each of six strains, at ±1%. A cell gives no moduli if an atom then moves by over 0.15 Å. One k-point is coarse for a metal, so a finer mesh could move the moduli either way. The moduli are Voigt's averages, an upper bound. Neighbours are counted within the mean of their solid-angle shells, and their means are over the atoms. The mean bond length averages each kind of bond's median. The formation energy is from the elements' crystals and molecules, whose runs had their own cutoff and k-meshes, with no correction.", "check_against_measurements": {"summary": "Against measurements on amorphous metals, this method's mean error, and its root-mean-square error in a change, were: density 3% high and 9% (31 cases); Young's modulus 9% low and 17% (58 cases, and 2 with no value). Over amorphous materials of all sorts, they were 1% high and 2% for 50 bond lengths, and 1% high and 13% for 53 coordination numbers. No formation energy or thermal conductivity was compared. Magnetisations were compared almost only for alloys rich in Fe, Co and Ni. The spins start parallel, so a dilute alloy can keep a moment here and really be no ferromagnet, as Co₄₅Y₅₅ did, with 0.12 T. Moduli for which DFT relaxed the atoms under strain, as here, weren't compared with measurements. In those that were, a learned potential proposed how the atoms shift, which relaxes them less fully, and so gives stiffer values. So this record's method is probably further below measured moduli, on average, than that comparison shows.", "properties": {"density": {"bar": "missed, with an error in a change of 9%, against a bar of 5.5% and 80% for predicting no change", "least_change_taken_as_resolved": "10%"}, "Young's modulus": {"bar": "unchecked", "least_change_taken_as_resolved": "22%"}}}, "atoms_in_the_cell": {"Ni": 21, "Ta": 16, "Zr": 61}, "density_g_per_cm3": 8.433, "youngs_modulus_gpa": 59.42, "mean_coordination": 12.449, "mean_bond_length_angstrom": 3.044, "formation_energy_ev_per_atom": -0.055, "bulk_modulus_gpa": 118.399, "shear_modulus_gpa": 20.976, "failures": [], "structure_from_the_learned_potential": {"cubic_cell_side_angstrom": 12.434, "positions_angstrom": {"Ni": [[5.919, 12.158, 2.366], [10.091, 9.18, 3.219], [11.052, 5.125, 1.989], [2.448, 2.28, 1.382], [8.299, 2.071, 10.359], [10.645, 12.185, 5.972], [1.732, 3.92, 6.313], [12.097, 1.03, 9.405], [3.36, 4.622, 9.863], [7.734, 11.464, 8.15], [5.78, 0.042, 4.982], [6.413, 8.357, 1.591], [10.479, 12.13, 0.787], [7.98, 5.75, 10.714], [7.792, 0.851, 3.192], [2.208, 12.17, 0.646], [6.909, 4.127, 6.006], [11.655, 1.453, 4.247], [5.381, 8.548, 11.799], [0.989, 6.109, 0.507], [7.388, 7.357, 8.642]], "Ta": [[6.342, 10.831, 12.407], [12.228, 5.084, 7.322], [2.188, 9.542, 3.879], [6.531, 0.27, 10.354], [1.398, 9.165, 9.505], [1.7, 9.414, 6.699], [5.114, 11.692, 8.144], [9.711, 4.131, 6.75], [6.884, 3.354, 1.784], [11.096, 8.895, 10.198], [5.451, 6.31, 7.001], [8.039, 8.412, 4.351], [12.066, 7.949, 7.652], [8.017, 6.463, 6.389], [4.242, 4.0, 2.247], [1.453, 4.709, 2.476]], "Zr": [[1.723, 1.495, 11.294], [4.225, 1.688, 9.508], [9.417, 0.994, 8.293], [10.8, 6.583, 12.032], [6.62, 9.654, 9.679], [9.121, 11.204, 10.745], [9.045, 1.9, 5.14], [8.196, 8.181, 11.512], [3.397, 1.451, 6.431], [7.576, 4.201, 8.698], [0.931, 12.055, 5.166], [7.924, 0.857, 0.532], [4.563, 3.882, 7.605], [11.677, 4.058, 4.434], [8.86, 6.952, 1.914], [4.697, 1.043, 0.48], [6.592, 1.546, 7.174], [2.549, 6.417, 7.88], [0.568, 6.091, 10.107], [12.033, 1.986, 6.853], [5.477, 9.841, 3.512], [9.867, 6.423, 8.853], [6.077, 6.124, 3.709], [8.595, 4.69, 3.893], [0.968, 8.686, 12.404], [5.704, 2.476, 4.244], [3.35, 0.024, 3.126], [6.003, 6.02, 0.502], [1.89, 2.496, 4.13], [6.058, 3.327, 11.362], [12.198, 7.508, 2.568], [9.992, 2.583, 2.145], [9.275, 9.28, 7.619], [3.984, 7.894, 5.27], [1.103, 6.774, 5.093], [8.911, 4.133, 12.342], [4.098, 8.928, 8.479], [3.615, 4.925, 4.904], [2.091, 12.075, 8.477], [3.051, 4.427, 12.253], [10.483, 6.8, 5.287], [11.628, 9.613, 5.122], [3.744, 11.061, 10.837], [3.211, 7.458, 11.263], [3.872, 10.989, 5.765], [10.803, 3.658, 9.516], [10.571, 9.498, 0.599], [0.123, 11.359, 11.287], [10.294, 11.98, 3.291], [0.441, 10.715, 2.22], [1.552, 3.179, 8.804], [6.413, 9.203, 6.578], [3.29, 6.966, 2.185], [12.256, 3.814, 0.007], [0.18, 1.194, 1.709], [8.077, 10.386, 2.062], [5.442, 6.177, 9.88], [3.673, 10.003, 1.153], [11.759, 11.062, 8.118], [10.635, 1.489, 11.5], [8.098, 11.379, 5.394]]}}, "structure_relaxed_by_dft": {"cubic_cell_side_angstrom": 12.404, "positions_angstrom": {"Ni": [[5.997, 12.137, 2.475], [10.066, 9.11, 3.116], [11.011, 5.12, 1.903], [2.535, 2.291, 1.399], [8.389, 2.084, 10.357], [10.602, 12.079, 5.891], [1.722, 3.918, 6.22], [12.028, 0.942, 9.316], [3.088, 4.553, 9.917], [7.667, 11.444, 7.99], [5.65, 12.38, 5.081], [6.402, 8.342, 1.614], [10.477, 12.139, 0.748], [7.823, 5.814, 10.717], [7.844, 1.039, 3.09], [2.226, 12.157, 0.736], [6.742, 4.089, 6.015], [11.687, 1.38, 4.172], [5.412, 8.558, 11.764], [1.049, 6.148, 0.528], [7.327, 7.276, 8.629]], "Ta": [[6.385, 10.846, 12.216], [12.197, 5.072, 7.222], [2.089, 9.536, 3.833], [6.605, 0.355, 10.213], [1.365, 9.13, 9.604], [1.627, 9.349, 6.723], [5.074, 11.693, 8.155], [9.658, 3.972, 6.796], [6.89, 3.277, 1.718], [10.995, 8.949, 10.143], [5.5, 6.245, 7.029], [8.081, 8.468, 4.332], [12.05, 7.875, 7.64], [8.039, 6.381, 6.377], [4.337, 4.069, 2.307], [1.491, 4.641, 2.416]], "Zr": [[1.732, 1.591, 11.339], [4.08, 1.684, 9.61], [9.368, 0.986, 8.268], [10.834, 6.622, 11.957], [6.684, 9.573, 9.57], [9.158, 11.209, 10.671], [9.1, 1.808, 5.128], [8.258, 8.217, 11.482], [3.371, 1.431, 6.433], [7.544, 4.164, 8.771], [0.879, 11.999, 5.246], [7.966, 0.878, 0.433], [4.512, 3.827, 7.688], [11.667, 4.044, 4.338], [8.889, 6.834, 1.927], [4.75, 1.002, 0.551], [6.604, 1.614, 7.129], [2.563, 6.371, 7.837], [0.653, 6.028, 10.078], [11.963, 1.952, 6.76], [5.474, 9.804, 3.589], [9.829, 6.364, 8.848], [6.066, 6.279, 3.723], [8.399, 4.542, 3.931], [1.022, 8.777, 0.11], [5.683, 2.385, 4.223], [3.393, 0.052, 3.198], [6.034, 6.067, 0.481], [1.919, 2.476, 4.132], [5.97, 3.31, 11.347], [12.205, 7.474, 2.566], [9.93, 2.673, 2.076], [9.291, 9.226, 7.574], [3.911, 7.885, 5.305], [1.12, 6.747, 5.011], [8.864, 4.149, 12.168], [4.029, 8.939, 8.526], [3.7, 4.86, 4.948], [2.066, 11.947, 8.511], [3.161, 4.466, 12.296], [10.466, 6.752, 5.297], [11.535, 9.545, 5.093], [3.68, 10.978, 10.899], [3.225, 7.486, 11.37], [3.762, 10.927, 5.808], [10.794, 3.606, 9.428], [10.58, 9.521, 0.573], [0.201, 11.369, 11.28], [10.198, 11.964, 3.197], [0.405, 10.848, 2.267], [1.48, 3.058, 8.687], [6.392, 9.167, 6.538], [3.344, 6.985, 2.25], [12.26, 3.913, 12.279], [0.181, 1.393, 1.694], [8.018, 10.353, 1.952], [5.251, 6.044, 9.875], [3.75, 10.029, 1.257], [11.631, 11.063, 8.131], [10.747, 1.481, 11.406], [8.035, 11.347, 5.32]]}}, "run_times": ["tight r²SCAN relaxation in our DFT code, 6 runs (98 to 105 atoms): 73 to 195 s each on 16 vCPUs (AMD EPYC, Intel Xeon).", "r²SCAN relaxations in our DFT code at a strain of each sign, 27 runs (98 to 105 atoms): 107 to 410 s each on 16 vCPUs (AMD EPYC, Intel Xeon)."]}